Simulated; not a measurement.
{"material": "amorphous Dy₀.₈Zr₀.₂O₁.₆ on GaN", "family": "amorphous insulators on GaN and silicon carbide", "design": {"channel": "GaN", "host": "Dy", "guest": "Zr", "share": 0.2, "nitrogen": 0}, "what": "one cell of amorphous Dy₀.₈Zr₀.₂O₁.₆", "formula": "Dy32Zr8O64", "method": "Quenched from the melt with the learned potential PET-MAD, which also gave the vibrations, and relaxed with its cell in r²SCAN (our DFT code). The gap with vibrations is from one snapshot, so its difference from the gap at rest is noisy. A gap is at Γ. It passes over one filled level for every 20 anions, and up to as many empty ones that are spread over fewer than ten atoms. The optical permittivity is from r²SCAN in VASP.", "check_against_measurements": {"summary": "Barriers for holes were compared with 18 photoemission values from three groups, mostly of simple oxides on GaN. A change of insulator within one group's values was 0.63 eV off, against 1.03 eV for predicting no change, but among the metal oxides alone it was hardly better than predicting no change. Barriers for electrons failed the same check (1.6 eV off, no better than no change), and oxynitrides, the interface's own dipole and the other properties are unchecked.", "properties": {"barrier for holes": {"bar": "missed, with an error in a change of 0.63 eV, where 0.5 was allowed and predicting no change gives 1.03", "least_change_taken_as_resolved": "0.65 eV"}}, "failed": {"barrier for electrons": "an error in a change of 1.63 eV, against a bar of 0.50 and 1.60 for predicting no change"}}, "known_limit": "Against 12 measured cases on GaN and SiC, ten of this method's conduction edges were within about 0.8 eV, as often high as low. MgO's was about 3 eV too low, and that of an oxide of Al and Ti 1.5 eV too high. So a change in the barrier for electrons between insulators was no better than predicting none. Where our DFT code holds a lanthanide's 4f shell in the core, it uses pslibrary's PAW files with an added f projector. That projector was set by agreement with VASP, so a repeat in VASP isn't wholly independent.", "caveats": ["The learned potential treated Dy as Y. DFT has Dy with its 4f shell in the core, so the edges leave out any 4f levels.", "By our own rule, a cell is partly crystallised if its cations' strongest Bragg peak is over half a perfect crystal's. Glassy ones have 0.15 to 0.4 of it, and some lie between.", "The hybrid's gaps of these glasses can miss those of real films by about 2 eV either way. Silica's is 9.9 eV against a measured 8.9 (Afanas'ev and Stesmans, 2000), and MgO's barriers on GaN are 2.3 eV for holes and 0.1 for electrons, against a measured 1.2 and 2.8 (Supardan and colleagues, 2019)."], "quench_ps": 13.8, "partly_crystallised": false, "density_g_cm3": 7.77, "optical_permittivity_zz": 4.012, "gap_ev": {"r2scan": 3.992, "hse06": 4.987, "dielectric_dependent_pbe0": 5.722, "dielectric_dependent_pbe0_with_vibrations": 6.056}, "cations": {"Dy": {"anions_around": 6.531, "median_bond_angstrom": 2.294}, "Zr": {"anions_around": 5.875, "median_bond_angstrom": 2.115}}, "largest_force_left_ev_angstrom": 0.027, "structure_from_learned_potential": {"lattice_angstrom": [[11.493, 0.0, 0.0], [0.0, 11.493, 0.0], [0.0, 0.0, 11.493]], "sites_fractional": [["O", 0.8839, 0.9819, 0.9364], ["Dy", 0.445, 0.9886, 0.4518], ["Dy", 0.4528, 0.6582, 0.6751], ["O", 0.1172, 0.1806, 0.9969], ["Dy", 0.2799, 0.512, 0.1528], ["O", 0.9176, 0.2767, 0.7616], ["O", 0.5222, 0.2896, 0.6226], ["Dy", 0.4956, 0.2314, 0.0185], ["O", 0.2447, 0.9945, 0.0169], ["O", 0.879, 0.028, 0.1857], ["Dy", 0.3498, 0.7232, 0.3914], ["O", 0.3826, 0.3856, 0.2959], ["O", 0.5858, 0.0538, 0.5688], ["O", 0.0263, 0.5042, 0.8015], ["Zr", 0.8591, 0.55, 0.2289], ["Dy", 0.6782, 0.093, 0.189], ["O", 0.3886, 0.2201, 0.864], ["O", 0.6367, 0.0262, 0.8094], ["Dy", 0.1939, 0.2165, 0.6024], ["O", 0.3347, 0.0821, 0.6071], ["O", 0.0767, 0.0892, 0.5242], ["Dy", 0.0998, 0.7612, 0.2234], ["O", 0.8295, 0.579, 0.6309], ["Zr", 0.2412, 0.1046, 0.8814], ["O", 0.9327, 0.4559, 0.0768], ["O", 0.184, 0.2632, 0.7864], ["O", 0.7153, 0.8813, 0.2327], ["O", 0.6462, 0.2806, 0.1319], ["O", 0.643, 0.2697, 0.872], ["O", 0.1847, 0.928, 0.2238], ["Dy", 0.8376, 0.8418, 0.0618], ["Dy", 0.2482, 0.8111, 0.9554], ["Dy", 0.5447, 0.4392, 0.2121], ["O", 0.3756, 0.5869, 0.5097], ["O", 0.0504, 0.5643, 0.5714], ["O", 0.4338, 0.8199, 0.5568], ["O", 0.3522, 0.1841, 0.1409], ["Dy", 0.9911, 0.2906, 0.1842], ["O", 0.8064, 0.1114, 0.4132], ["Dy", 0.0424, 0.325, 0.9039], ["Zr", 0.6146, 0.4005, 0.7426], ["O", 0.7561, 0.4744, 0.8291], ["O", 0.2521, 0.3278, 0.464], ["O", 0.242, 0.8819, 0.457], ["O", 0.304, 0.0889, 0.3573], ["Dy", 0.557, 0.764, 0.1704], ["Dy", 0.0572, 0.0278, 0.0935], ["O", 0.1786, 0.4551, 0.9823], ["Zr", 0.152, 0.6284, 0.7131], ["Dy", 0.4287, 0.4152, 0.4897], ["Dy", 0.3693, 0.9915, 0.1648], ["O", 0.1862, 0.6191, 0.3253], ["Dy", 0.911, 0.1763, 0.5703], ["Dy", 0.7575, 0.3857, 0.0036], ["O", 0.4197, 0.8283, 0.0495], ["Dy", 0.3233, 0.4098, 0.8663], ["O", 0.6022, 0.3895, 0.3925], ["O", 0.9327, 0.4123, 0.3184], ["Dy", 0.9269, 0.7311, 0.5401], ["Zr", 0.272, 0.247, 0.2795], ["O", 0.0496, 0.8481, 0.0414], ["O", 0.5986, 0.7751, 0.7564], ["O", 0.0294, 0.3341, 0.5596], ["O", 0.3055, 0.7443, 0.7658], ["Dy", 0.7037, 0.9201, 0.6514], ["Dy", 0.108, 0.458, 0.4192], ["O", 0.4255, 0.4137, 0.0528], ["O", 0.4494, 0.8677, 0.296], ["Dy", 0.032, 0.6086, 0.9883], ["O", 0.4531, 0.6157, 0.2362], ["O", 0.6632, 0.784, 0.0079], ["Dy", 0.6437, 0.2092, 0.4712], ["Dy", 0.2635, 0.8995, 0.6577], ["Zr", 0.8348, 0.9438, 0.3506], ["Dy", 0.9868, 0.8675, 0.8142], ["Dy", 0.5411, 0.8949, 0.9093], ["Dy", 0.7515, 0.6681, 0.8042], ["O", 0.8321, 0.625, 0.3845], ["O", 0.5477, 0.0438, 0.0653], ["O", 0.845, 0.0492, 0.6865], ["O", 0.8838, 0.7158, 0.9227], ["Dy", 0.7258, 0.5029, 0.4876], ["O", 0.0912, 0.7873, 0.6396], ["O", 0.155, 0.3785, 0.232], ["Dy", 0.8007, 0.1306, 0.853], ["O", 0.1999, 0.6718, 0.0845], ["O", 0.1427, 0.9907, 0.791], ["O", 0.4966, 0.4907, 0.8185], ["O", 0.7786, 0.3389, 0.5754], ["Dy", 0.488, 0.12, 0.7241], ["O", 0.7795, 0.8547, 0.4859], ["O", 0.3803, 0.9818, 0.8224], ["O", 0.5869, 0.5245, 0.6083], ["O", 0.281, 0.5128, 0.7131], ["Zr", 0.1436, 0.0017, 0.383], ["O", 0.1002, 0.1508, 0.2622], ["O", 0.9971, 0.8737, 0.3687], ["Zr", 0.9306, 0.4366, 0.67], ["O", 0.8487, 0.7996, 0.7032], ["O", 0.1081, 0.7169, 0.8573], ["O", 0.5615, 0.1101, 0.3329], ["O", 0.7069, 0.5266, 0.1508], ["O", 0.8811, 0.2436, 0.0104], ["O", 0.9365, 0.6867, 0.1607]]}, "structure_after_r2scan": {"lattice_angstrom": [[11.42, 0.279, 0.238], [0.279, 11.338, -0.354], [0.238, -0.354, 11.501]], "sites_fractional": [["O", 0.8774, 0.9764, 0.93], ["Dy", 0.4463, 0.9935, 0.4471], ["Dy", 0.4834, 0.6863, 0.6621], ["O", 0.1036, 0.1779, 0.017], ["Dy", 0.2724, 0.501, 0.156], ["O", 0.9148, 0.2712, 0.7595], ["O", 0.5086, 0.2968, 0.626], ["Dy", 0.4928, 0.234, 0.0212], ["O", 0.2528, 0.9881, 0.0207], ["O", 0.8796, 0.0251, 0.184], ["Dy", 0.3521, 0.7265, 0.3904], ["O", 0.3698, 0.3933, 0.2981], ["O", 0.5872, 0.0532, 0.5641], ["O", 0.0057, 0.4867, 0.8249], ["Zr", 0.8594, 0.5487, 0.2196], ["Dy", 0.6819, 0.0988, 0.1848], ["O", 0.3835, 0.2233, 0.8731], ["O", 0.6341, 0.0366, 0.8089], ["Dy", 0.1913, 0.2408, 0.6124], ["O", 0.3332, 0.0928, 0.6085], ["O", 0.0858, 0.1002, 0.5352], ["Dy", 0.0995, 0.7551, 0.229], ["O", 0.8271, 0.5799, 0.6232], ["Zr", 0.242, 0.1029, 0.8926], ["O", 0.9309, 0.4539, 0.0772], ["O", 0.1779, 0.2488, 0.8014], ["O", 0.7166, 0.8765, 0.2267], ["O", 0.6426, 0.2854, 0.1282], ["O", 0.6351, 0.2858, 0.868], ["O", 0.1916, 0.9173, 0.2241], ["Dy", 0.8414, 0.8442, 0.058], ["Dy", 0.2585, 0.7976, 0.9554], ["Dy", 0.5406, 0.4406, 0.2278], ["O", 0.3399, 0.6097, 0.5408], ["O", 0.0591, 0.5683, 0.591], ["O", 0.4513, 0.825, 0.5434], ["O", 0.3458, 0.1881, 0.1395], ["Dy", 0.9735, 0.2757, 0.1822], ["O", 0.8039, 0.1054, 0.4192], ["Dy", 0.0301, 0.3186, 0.9121], ["Zr", 0.61, 0.4108, 0.7336], ["O", 0.7512, 0.4826, 0.8226], ["O", 0.2395, 0.3351, 0.4601], ["O", 0.2519, 0.8936, 0.4593], ["O", 0.3041, 0.0917, 0.3507], ["Dy", 0.5649, 0.7512, 0.1613], ["Dy", 0.0687, 0.0164, 0.1032], ["O", 0.1772, 0.4435, 0.9895], ["Zr", 0.1968, 0.6255, 0.6814], ["Dy", 0.4068, 0.4259, 0.5085], ["Dy", 0.3739, 0.9909, 0.1666], ["O", 0.1874, 0.6223, 0.3299], ["Dy", 0.9084, 0.1782, 0.5711], ["Dy", 0.742, 0.3929, 0.9983], ["O", 0.4298, 0.8221, 0.0446], ["Dy", 0.319, 0.4072, 0.8608], ["O", 0.5896, 0.3901, 0.402], ["O", 0.8565, 0.3866, 0.3], ["Dy", 0.9436, 0.7282, 0.5446], ["Zr", 0.2589, 0.2522, 0.2858], ["O", 0.06, 0.8386, 0.0265], ["O", 0.6115, 0.7907, 0.7508], ["O", 0.0113, 0.3449, 0.5534], ["O", 0.3246, 0.7494, 0.758], ["Dy", 0.7105, 0.9226, 0.6457], ["Dy", 0.086, 0.4714, 0.4209], ["O", 0.4313, 0.4201, 0.0565], ["O", 0.4538, 0.8661, 0.2906], ["Dy", 0.0436, 0.6055, 0.9832], ["O", 0.4534, 0.6197, 0.247], ["O", 0.6743, 0.7786, 0.9901], ["Dy", 0.6361, 0.2112, 0.4744], ["Dy", 0.268, 0.9096, 0.6581], ["Zr", 0.8308, 0.9379, 0.3492], ["Dy", 0.0027, 0.8525, 0.818], ["Dy", 0.5459, 0.9045, 0.9102], ["Dy", 0.7583, 0.6797, 0.8109], ["O", 0.9128, 0.5921, 0.3878], ["O", 0.5528, 0.0435, 0.0652], ["O", 0.8433, 0.0493, 0.6776], ["O", 0.9012, 0.7147, 0.9152], ["Dy", 0.7449, 0.4834, 0.4758], ["O", 0.1101, 0.7894, 0.6378], ["O", 0.129, 0.3796, 0.2397], ["Dy", 0.7986, 0.1283, 0.8497], ["O", 0.2095, 0.6656, 0.0844], ["O", 0.1475, 0.983, 0.8066], ["O", 0.4796, 0.5078, 0.8055], ["O", 0.7608, 0.3352, 0.5848], ["Dy", 0.4854, 0.1265, 0.723], ["O", 0.7861, 0.8375, 0.4768], ["O", 0.3865, 0.988, 0.817], ["O", 0.5895, 0.5281, 0.5965], ["O", 0.2653, 0.4481, 0.6844], ["Zr", 0.1446, 0.0079, 0.3865], ["O", 0.0927, 0.148, 0.2718], ["O", 0.0021, 0.8859, 0.37], ["Zr", 0.9207, 0.4417, 0.6888], ["O", 0.8586, 0.803, 0.7056], ["O", 0.1378, 0.6834, 0.8433], ["O", 0.5612, 0.1125, 0.3301], ["O", 0.6952, 0.5543, 0.1649], ["O", 0.8647, 0.2461, 0.0057], ["O", 0.9358, 0.6922, 0.1592]]}, "run_times": ["r²SCAN and HSE06 on the channel's crystal in our DFT code (4 atoms): 11 s on 16 vCPUs (Intel Xeon).", "melt, quench and vibrations of the glass with PET-MAD, 6 runs (104 atoms): 1,072 to 2,290 s each on 4 vCPUs (AMD EPYC, Intel Xeon).", "r²SCAN relaxation of the glass in our DFT code, 6 runs (104 atoms): 164 to 837 s each on 16 vCPUs (Intel Xeon).", "levels of the glass in our DFT code, once with HSE06 and twice with dielectric-dependent PBE0, 6 runs (104 atoms): 377 to 529 s each on 16 vCPUs (Intel Xeon).", "melt and quench of the insulator on the channel with PET-MAD, 10 runs (281 atoms): 565 to 1,528 s each on 16 vCPUs (AMD EPYC, Intel Xeon).", "r²SCAN relaxation of the stack in our DFT code, 10 runs (371 atoms): 270 to 709 s each on 16 vCPUs (AMD EPYC, Intel Xeon)."]}